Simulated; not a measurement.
{"formula": "BaFeRuAs2", "space_group": "I-4m2", "property": "altermagnetism and spin splitting", "method": {"name": "r²SCAN", "program": "our DFT code", "known_error": "Its classing of a given order agreed with a second analysis for all 137 antiferromagnets in our tests, so it is as sure as the calculated order and structure."}, "notes": ["In the calculated order, spins are opposed in all of the Fe–Fe pairs at 4.03 Å and in none at 5.69 Å. The real crystal's pattern can be another.", "The remaining notes are on the crystal's structure and ground state.", "r²SCAN puts the magnetic metals Cr, Fe and Co too low in energy beside many of their compounds, so one that has been made can seem unstable, most of all where that element is among its competing phases.", "r²SCAN can give a metal moments that are too large, or that the real one lacks, and can choose the wrong order."], "structure": {"cell": {"a": 4.025, "c": 13.068}, "sites": [["Ba", "2a", 0, 0, 0], ["Fe", "2c", 0, 0.5, 0.25], ["Ru", "2d", 0, 0.5, 0.75], ["As", "4e", 0, 0, 0.3538]], "relaxed_in": "r²SCAN", "starting_structure": "a calculated one from the Materials Project"}, "values": {"is_altermagnet": false, "largest_spin_moment_within_a_sphere_μB": 2.74}, "ground_state": {"method": "r²SCAN", "program": "our DFT code", "energy_above_hull_meV_per_atom": 58, "magnetic_order": "antiferromagnetic"}, "repeats": [{"of": "an analysis of altermagnetism", "report": ["VASP calculated it again in r²SCAN, from its magnetic order and with no atom moved. The largest moment in an atom's sphere is 2.75 μB, where it was 2.74.", "Spin symmetry: it isn't an altermagnet, since a translation takes one spin's atoms to the other's, which makes the two spins' bands the same at every k-point. None of the orders that the ground state searched is one.", "VASP made no search of its own for magnetic orders."], "run_times": {"this_calculation": ["VASP, r²SCAN single point (10 atoms, 36 k-points, spin-polarised, light settings): 7.3 min on 4 vCPUs (AMD EPYC).", "VASP, r²SCAN single point (10 atoms, 200 k-points, spin-polarised): 7.9 min on 16 vCPUs (Intel Xeon).", "Together these used 2.6 vCPU-hours."]}}], "notes_on_the_results": {"notes": ["It isn't an altermagnet, since a translation takes one spin's atoms to the other's, which makes the two spins' bands the same at every k-point. None of the orders that were searched is one."]}}